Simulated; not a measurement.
{"step": "CH3OH* → CH3* + OH*", "covered_by": "acac*, 2 in the cell, or 1.3 a nm²", "abbreviations": {"acac": "acetylacetonate, C5H7O2"}, "face": "Rh(111)", "about": "Part of a network of reactions for the thermal atomic layer deposition of Rh on itself. The slab was cut from the crystal at rev-vdW-DF2's lattice (a = 3.811 Å), and is 6.6 Å thick, with its lowest 50% of atoms held. In rev-vdW-DF2's tests of this slab with Cl, CO and an adatom, a finer k-mesh than the energies' moved an energy of adsorption by up to 0.01 eV (0.6%), a wider cell (where the site was the same) by 0.04 eV (2.1%), and more held layers by 0.06 eV (3.0%), where the percentages are of those energies' mean size. The clean slab has no moment in rev-vdW-DF2, but r²SCAN+rVV10 has a magnetic state that is 3 meV an atom lower, which isn't used.", "method": "Plane-wave PAW DFT in our DFT code. rev-vdW-DF2 made the structures and vibrations, from starts that learned potentials proposed, and r²SCAN+rVV10, optB88-vdW and RPBE are single points on those structures. optB88-vdW is close kin to rev-vdW-DF2, so their agreement shows little. RPBE has no dispersion, so it binds large fragments too weakly, to the slab and to each other. A star marks what is adsorbed. Energies are electronic, with no zero-point energy unless they say so. PET-MAD ran with D3 dispersion. The slab is Rh100, with its lowest 50 atoms held, in a cell of 1.57 nm² by 25 Å, with a dipole correction. Its k-mesh is 2×2 shifted for structures and 3×3 for energies, which are extrapolated from a Gaussian smearing of 0.2 eV. Each energy had a search for lower electronic states. rev-vdW-DF2's also tested for a magnet, and the other methods have spin only where it found one. In a bond or a structure the slab's atoms are marked (s) and the layer's (l), and z is from the slab's highest atom under the layer alone. Atoms count as bonded within 1.22 times the sum of their covalent radii plus 0.1 Å, and hollows of different stacking aren't told apart. Wavenumbers are with the slab held still, so by the reduced mass the stretch of a bond to one of its atoms is too low, by up to about half where that atom is much the lighter. The layer is held still too, so the stretch of a heavy atom's bond to one of its light atoms can be several times too low. The layer's copies are spectators, and whatever the equation names is added to them. Every structure has that same count, which stay whole on the slab but are arranged anew, and its energy is taken against the layer alone, as its own search arranged it, which needn't be the lowest way. What is added can squeeze the spectators into the rest of a small cell, which can cost more than on a wide face at this coverage. Only a metal atom that is added, bare or in a complex, may bond to spectators, and not if one of its ligands is their like. Any other bond to one counts as another species, and so as another step. Whether such a layer would form, or last at a process's temperature, isn't tested here. Each reactant and product is at its lowest found, in a cell of its own with the whole layer.", "the_layer_alone_in_rev-vdW-DF2": {"copies_by_their_bonds": {"C to 1 Rh (×3); O to 1 Rh; O to 2 Rh": 2}}, "search": "The learned potential PET-MAD began 36 scans and 80 guesses with the bonds half made, tried tops in 144 further arrangements of the spectators, and refined the lowest. DFT tried 1 of its lowest paths, and a lower one may exist. Moves between sites, of the spectators too, are taken to be faster than the step.", "known_errors": ["Against 15 barriers of small molecules on Ru, Rh, Ir and NiAl, derived from measurements (three are those of functionals that match molecular beams, one of them RPBE), the mean absolute error was 0.41 eV (46% of the mean size) in rev-vdW-DF2, 0.50 (55%) in r²SCAN+rVV10, 0.35 (39%) in optB88-vdW and 0.16 (18%) in RPBE. On average rev-vdW-DF2 put the 7 from the gas 0.56 eV (77%) too low, the 5 splittings on the surface 0.29 eV (31%) too low and the 3 recombinations 0.28 eV (22%) too high. In rev-vdW-DF2, 29 differences between them of over 0.2 eV (0.87 on average) were 58% off, and 86% had the right sign. So rev-vdW-DF2 missed our pass mark (0.2 eV and 25%, with differences under 50% off and 85% right in sign). RPBE met it. Trends between faces are barely tested. No measured case had a halogen, a precursor or a large ligand, or was on Mo or a silicide.", "That check is of clean faces. Among spectators only two values were checked, water's binding among O on Ru and CO's barrier to burning among O on Rh (with 0.44 of a layer, against the measured 0.5), and the mean absolute error was 0.18 eV (20% of the mean size) in rev-vdW-DF2, 0.33 (37%) in r²SCAN+rVV10, 0.18 (21%) in optB88-vdW and 0.27 (30%) in RPBE. These are too few for a pass.", "A lower arrangement may exist. A fragment that is no step's reactant has seldom had such a start.", "Of 161 random states and tops on covered faces, a search twice as long from another seed found one lower by over 0.1 eV for 29 (18%), by 1.12 eV at most, and only a higher one for 25. It found one for 1 of the 2 that had none.", "In 14 random cases with no spin in the narrower cells, VASP's r²SCAN+rVV10 gave the saddles' heights over their two ends within 0.008 eV of this program's on average (1.0% of their mean size), and 0.04 eV at worst."], "outcome": "The top is a saddle that was converged on DFT's forces, with a negative curvature along its mode. DFT relaxations from its two sides gave the structures before and after it. Those could stop at 0.05 eV/Å, so either may be a shelf and no true minimum.", "top_above_the_reactants_eV": {"covered": {"rev-vdW-DF2": 1.93, "r²SCAN+rVV10": 2.04, "optB88-vdW": 1.94, "RPBE": 2.09, "range": "0.16 eV, 8% of their mean size (0.11 eV without RPBE)"}, "clean": {"rev-vdW-DF2": 1.83, "r²SCAN+rVV10": 1.92, "optB88-vdW": 1.83, "RPBE": 1.99}}, "top_above_the_free_molecule_eV": {"covered": {"rev-vdW-DF2": 1.1, "r²SCAN+rVV10": 1.03, "optB88-vdW": 1.04, "RPBE": 2.02, "range": "0.99 eV, 76% of their mean size (0.07 eV without RPBE)", "signs": "agree"}, "clean": {"rev-vdW-DF2": 1.17, "r²SCAN+rVV10": 1.1, "optB88-vdW": 1.13, "RPBE": 1.96}}, "top_above_the_products_eV": {"covered": {"rev-vdW-DF2": 2.04, "r²SCAN+rVV10": 2.29, "optB88-vdW": 1.92, "RPBE": 1.84, "range": "0.45 eV, 22% of their mean size (0.37 eV without RPBE)"}, "clean": {"rev-vdW-DF2": 2.03, "r²SCAN+rVV10": 2.35, "optB88-vdW": 1.91, "RPBE": 1.76}}, "reaction_energy_eV": {"covered": {"rev-vdW-DF2": -0.11, "r²SCAN+rVV10": -0.25, "optB88-vdW": 0.03, "RPBE": 0.25, "range": "0.50 eV, 312% of their mean size (0.28 eV without RPBE)", "signs": "differ, but only by RPBE's"}, "clean": {"rev-vdW-DF2": -0.21, "r²SCAN+rVV10": -0.43, "optB88-vdW": -0.08, "RPBE": 0.23}}, "rise_of_the_top_from_the_clean_face_eV": {"rev-vdW-DF2": -0.07, "r²SCAN+rVV10": -0.07, "optB88-vdW": -0.09, "RPBE": 0.05, "range": "0.14 eV, of values near zero (0.02 eV without RPBE)", "signs": "differ, but only by RPBE's"}, "rates": {"about": "By transition-state theory, at kT/h over the highest in free energy of the top and the two sides, with no tunnelling, diffusion or count of equivalent paths. Where two fragments meet, a constant is per site, and is to be multiplied by both coverages. The adsorbate's atoms vibrate harmonically on a rigid slab, with imaginary modes and those under 50 cm⁻¹ raised to that, which understates the entropy of what is loosely bound. They leave out the layer's own vibrations and the entropy of its arrangements.", "°C": [200, 300, 400], "forward": {"rev-vdW-DF2_zero_point_change_to_the_top_eV": -0.13, "rev-vdW-DF2_prefactor_over_the_top_at_300_°C_per_s": "6.7e+12", "log10_rate_constant_per_s": {"rev-vdW-DF2": [-6.5, -3.0, -0.6], "r²SCAN+rVV10": [-7.6, -4.0, -1.4], "optB88-vdW": [-6.6, -3.2, -0.7], "RPBE": [-8.2, -4.4, -1.8], "range": [1.7, 1.4, 1.2], "range_without_RPBE": [1.1, 1.0, 0.8]}}, "backward": {"rev-vdW-DF2_zero_point_change_to_the_top_eV": 0.05, "rev-vdW-DF2_prefactor_over_the_top_at_300_°C_per_s": "2.7e+13", "log10_rate_constant_per_s": {"rev-vdW-DF2": [-8.9, -5.0, -2.2], "r²SCAN+rVV10": [-11.6, -7.2, -4.1], "optB88-vdW": [-7.6, -3.9, -1.3], "RPBE": [-6.7, -3.2, -0.7], "range": [4.9, 4.0, 3.4], "range_without_RPBE": [4.0, 3.3, 2.8]}}, "from_the_gas": {"about": "Of an ideal gas that is trapped at every collision, and then either leaves or takes this step, on 15 sites a nm². It assumes a free way to where the path begins, which may be a ready hole in the layer, so the real chance may be orders of magnitude lower.", "collisions_per_site_and_s_at_10_Pa": [14000.0, 13000.0, 12000.0], "log10_chance_per_collision_if_the_way_in_is_free": {"rev-vdW-DF2": [-15.1, -13.0, -11.5], "r²SCAN+rVV10": [-14.3, -12.3, -10.9], "optB88-vdW": [-14.4, -12.4, -11.0], "RPBE": [-24.9, -21.1, -18.4], "range": [10.6, 8.8, 7.5], "range_without_RPBE": [0.8, 0.7, 0.6]}}}, "in_rev-vdW-DF2": {"apart": {"CH3OH*": "O to 1 Rh", "CH3*": "C to 3 Rh", "OH*": "O to 2 Rh"}, "along_the_path": {"before": {"eV_against_the_top_on_the_structures_mesh": -1.82, "parting_C1–O5_Å": 1.44, "bonded": "O to 1 Rh"}, "top": {"eV_against_the_top_on_the_structures_mesh": 0.0, "parting_C1–O5_Å": 1.92, "bonded": "C to 1 Rh; O to 2 Rh"}, "after": {"eV_against_the_top_on_the_structures_mesh": -1.69, "parting_C1–O5_Å": 2.91, "bonded": "C to 2 Rh; H to 1 Rh; O to 2 Rh"}}, "at_the_top": {"bonds_to_the_slab_Å": {"C1–Rh(s)": [2.49], "O5–Rh(s)": [2.16, 2.27]}, "own_bonds_Å": {"C1–H2": 1.09, "C1–H3": 1.1, "C1–H4": 1.09, "O5–H6": 1.0}, "bader_charge_e": -0.1, "bader_charges_e": {"C1": 0.03, "H2": 0.07, "H3": 0.07, "H4": 0.06, "O5": -0.93, "H6": 0.6}, "work_function_eV": {"the_layer_alone": 4.63, "with_it": 4.38}, "wavenumbers_cm-1": "596i 80 117 138 206 241 345 689 839 935 1056 1131 1346 1365 2865 3060 3151 3162", "to_the_nearest_spectators_Å": ["H6–O(l) 1.70", "O5–H(l) 3.13"], "structure_Å": "C1 0.00 0.00 2.46; H2 -0.78 0.70 2.75; H3 -0.37 -0.93 1.99; H4 0.77 -0.20 3.21; O5 1.11 1.35 1.67; H6 1.99 0.97 1.93; Rh(s) 0.41 0.16 0.01; Rh(s) 1.74 2.51 -0.17; O(l) 3.47 0.12 1.88; H(l) -0.60 3.66 2.90"}}, "notes": ["Some of the clean face's values are from a cell of another width."], "run_times": ["a search for a fragment's layers with the learned potential PET-MAD (226 atoms): 5,466 s on 16 vCPUs (AMD EPYC).", "anneals by molecular dynamics, and relaxations with a learned potential, and not DFT (128 atoms): 128 s on one shared H100.", "relaxations with a learned potential, and not DFT (128 atoms): 2 s on one shared H100.", "rev-vdW-DF2 relaxation of a slab in our DFT code, 4 runs (128 atoms): 183 to 239 s each on 16 vCPUs (AMD EPYC).", "rev-vdW-DF2 single point on a slab in our DFT code, with a search for lower electronic states, 3 runs (128 atoms): 55 to 999 s each on 16 vCPUs (AMD EPYC).", "a search for a fragment's poses with the learned potential PET-MAD (106 atoms): 303 s on 16 vCPUs (AMD EPYC).", "a search for a step's saddles with the learned potential PET-MAD, 2 runs (106 to 134 atoms): 2,370 to 5,504 s each on 16 vCPUs (AMD EPYC, Intel Xeon).", "a search for a fragment's poses among spectators with the learned potential PET-MAD (134 atoms): 820 s on 16 vCPUs (Intel Xeon).", "rev-vdW-DF2 search for a saddle and its ends in our DFT code, with the learned potential PET-MAD choosing the steps (134 atoms): 1,590 s on 16 vCPUs (Intel Xeon).", "r²SCAN+rVV10 single point on a slab in our DFT code, with a search for lower electronic states, 2 runs (128 to 134 atoms): 431 to 434 s each on 16 vCPUs (AMD EPYC).", "optB88-vdW single point on a slab in our DFT code, with a search for lower electronic states, 2 runs (128 to 134 atoms): 114 to 178 s each on 16 vCPUs (AMD EPYC, Intel Xeon).", "RPBE single point on a slab in our DFT code, with a search for lower electronic states, 2 runs (128 to 134 atoms): 96 to 149 s each on 16 vCPUs (AMD EPYC, Intel Xeon).", "a run of our DFT code that needed more memory (134 atoms): 1,203 s on 16 vCPUs (Intel Xeon).", "rev-vdW-DF2 single point on a slab in our DFT code, with a search for lower electronic states (134 atoms): 1,537 s on 32 vCPUs (Intel Xeon).", "rev-vdW-DF2 force constants of an adsorbate by finite differences in our DFT code (134 atoms): 2,558 s on 16 vCPUs (Intel Xeon)."]}